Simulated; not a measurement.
{"formula": "Pd4Ag3Bi", "space_group": "I4/mmm", "property": "electric field gradients and quadrupole couplings", "method": {"name": "r²SCAN", "program": "our DFT code", "known_error": "In our tests on 74 crystals, 83 quadrupole couplings of various elements lay typically 10% from the measured ones, and within 25% four times in five, though small ones can be far off."}, "notes": ["The gradients are for atoms at rest. Vzz is the tensor's principal value of largest size. A coupling is the size of eQVzz/h, for the isotope's tabulated quadrupole moment Q (Stone, IAEA, INDC(NDS)-0833, 2021, and for Bi arXiv:2503.19488). A site's number counts its element's sites in the structure's order. The gradients are calculated with harder PAW data than usual, which can change the gradients at elements other than Bi by about a tenth.", "Spin–orbit coupling is left out, which can move the gradients at and beside Bi. In our tests it moved some heavy elements' by next to nothing, and Bi's in Bi₂Se₃ by over half.", "The gradient at Pd is what is left of large parts that cancel. In our repeats of gradients over 0.3 × 10²¹ V/m² that passed our other checks, our DFT code's and VASP's sizes differed by over a quarter at 3 of 36 sites of Pd and 12 of 55 of Pt."], "caution": "Some of these results are doubtful; see the notes after them.", "values": {"sites": {"Pd": {"Vzz_1e21_V_per_m2": 4.33, "asymmetry": 0.59, "isotope": "105Pd", "quadrupole_coupling_size_MHz": 69.1, "highest_NQR_line_MHz": 19.6}, "Ag1": {"Vzz_1e21_V_per_m2": -2.44, "asymmetry": 0.0}, "Ag2": {"Vzz_1e21_V_per_m2": 1.93, "asymmetry": 0.0}, "Bi": {"Vzz_1e21_V_per_m2": 10.9, "asymmetry": 0.0, "Vzz_axis": "along c (towards a neighbouring Ag)", "isotope": "209Bi", "quadrupole_coupling_size_MHz": 111, "highest_NQR_line_MHz": 18.5}}}, "structure": {"cell": {"a": 4.761, "c": 12.005}, "sites": [["Pd", "8g", 0, 0.5, 0.1255], ["Ag", "2a", 0, 0, 0], ["Ag", "4e", 0, 0, 0.2442], ["Bi", "2b", 0, 0, 0.5]], "relaxed_in": "r²SCAN", "starting_structure": "a calculated one from the Alexandria database"}, "ground_state": {"method": "r²SCAN", "program": "our DFT code", "energy_above_hull_meV_per_atom": 21, "magnetic_order": "none"}, "notes_on_the_results": {"notes": ["By Löwdin's projections, Bi's p orbital along the axis of Vzz holds 1.05 electrons, and the two across it 1.10 each on average. These counts move charge from anions to cations, so they compare only between sites with like neighbours, and to about 0.03 electron. In our tests an imbalance of under 0.2 electron followed the gradient poorly.", "At Pd, Ag1 and Ag2, a coarser mesh of k-points may change the gradient by up to a quarter, or by 0.04 × 10²¹ V/m² where it is small.", "The remaining notes are on the crystal's structure and ground state.", "The crystal's relaxation moved far from the starting structure."]}, "run_times": {"this_property": ["Our DFT code, r²SCAN single point with electric field gradients (8 atoms, 3,087 k-points, 800 eV cutoff): 32 s on 16 vCPUs (AMD EPYC).", "Our DFT code, r²SCAN single point with electric field gradients (8 atoms, 1,600 k-points, 800 eV cutoff): 57 s on 4 vCPUs (AMD EPYC).", "Our DFT code, r²SCAN single point (8 atoms, 864 k-points): 23 s on 4 vCPUs (AMD EPYC).", "Together these used 14 vCPU-minutes."]}}